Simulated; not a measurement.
{"formula": "NH4SbCl6", "space_group": "C2/c", "property": "electric field gradients and quadrupole couplings", "method": {"name": "r²SCAN+rVV10", "program": "dft", "known_error": "In our tests on 74 crystals, 83 quadrupole couplings of various elements lay typically 10% from the measured ones, and within 25% four times in five, though small ones can be far off."}, "notes": ["The gradients are for atoms at rest. Vzz is the tensor's principal value of largest size. A coupling is the size of eQVzz/h, for the isotope's tabulated quadrupole moment Q (Stone, IAEA, INDC(NDS)-0833, 2021). A site's number counts its element's sites in the structure's order.", "Spin–orbit coupling is left out, which can move the gradients at and beside Sb. In our tests it moved some heavy elements' by next to nothing, and Bi's in Bi₂Se₃ by over half.", "Our tests had no ²H, and no ¹⁴N in a molecule. Where water or a CH₃, NH₃ or NH₄ group turns, a measured coupling is an average, and can be far smaller.", "The remaining notes are on the crystal's structure and ground state.", "In a crystal of molecules, the gap in r²SCAN+rVV10 was typically 35 to 45% narrower than by G₀W₀ in our tests."], "caution": "Some of these results are doubtful; see the notes after them.", "structure": {"cell": {"a": 11.952, "b": 6.213, "c": 11.878, "beta": 99.92}, "sites": [["N", "4e", 0, 0.0964, 0.25], ["H", "8f", 0.0261, 0.0007, 0.3198], ["H", "8f", 0.0663, 0.1911, 0.2347], ["Sb", "4c", 0.25, 0.25, 0], ["Cl", "8f", 0.0785, 0.3907, 0.8902], ["Cl", "8f", 0.1475, 0.0651, 0.5345], ["Cl", "8f", 0.2052, 0.4135, 0.1695]], "relaxed_in": "r²SCAN+rVV10", "starting_structure": "a measured one from the Crystallography Open Database"}, "values": {"sites": {"N": {"Vzz_1e21_V_per_m2": -0.062, "asymmetry": 0.84, "isotope": "14N", "quadrupole_coupling_size_MHz": 0.031, "highest_NQR_line_MHz": 0.029}, "H1": {"Vzz_1e21_V_per_m2": 3.13, "asymmetry": 0.01, "isotope": "2H", "quadrupole_coupling_size_MHz": 0.216, "highest_NQR_line_MHz": 0.163}, "H2": {"Vzz_1e21_V_per_m2": 3.01, "asymmetry": 0.0, "isotope": "2H", "quadrupole_coupling_size_MHz": 0.208, "highest_NQR_line_MHz": 0.156}, "Sb": {"Vzz_1e21_V_per_m2": -1.65, "asymmetry": 0.18, "isotope": "121Sb", "quadrupole_coupling_size_MHz": 21.6, "highest_NQR_line_MHz": 6.45}, "Cl1": {"Vzz_1e21_V_per_m2": 23.8, "asymmetry": 0.11, "Vzz_axis": "towards a neighbouring Sb", "isotope": "35Cl", "quadrupole_coupling_size_MHz": 47.1, "highest_NQR_line_MHz": 23.6}, "Cl2": {"Vzz_1e21_V_per_m2": 24.8, "asymmetry": 0.09, "Vzz_axis": "towards a neighbouring Sb", "isotope": "35Cl", "quadrupole_coupling_size_MHz": 49.1, "highest_NQR_line_MHz": 24.6}, "Cl3": {"Vzz_1e21_V_per_m2": 23.6, "asymmetry": 0.16, "Vzz_axis": "towards a neighbouring Sb", "isotope": "35Cl", "quadrupole_coupling_size_MHz": 46.6, "highest_NQR_line_MHz": 23.4}}}, "ground_state": {"method": "r²SCAN+rVV10", "program": "dft", "energy_above_hull_meV_per_atom": 0, "magnetic_order": "none"}, "notes_on_the_results": {"notes": ["By Löwdin's projections, Cl1's p orbital along the axis of Vzz holds 1.53 electrons, and the two across it 1.94 each on average; Cl2's p orbital along the axis of Vzz holds 1.51 electrons, and the two across it 1.95 each on average; Cl3's p orbital along the axis of Vzz holds 1.53 electrons, and the two across it 1.94 each on average. These counts move charge from anions to cations, so they compare only between sites with like neighbours, and to about 0.03 electron. In our tests such counts followed large changes of a gradient, but not always those of about 10%.", "Where the asymmetry is near 1, Vzz's sign and axis say little."]}, "run_times": {"this_property": ["r²SCAN+rVV10 single point with electric field gradients (24 atoms, 100 k-points): 13 s on 16 vCPUs (AMD EPYC).", "r²SCAN+rVV10 single point (24 atoms, 100 k-points): 16 s on 16 vCPUs (AMD EPYC).", "Together these used 7.7 vCPU-minutes."]}}